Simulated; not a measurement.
{"formula": "Ca3Ni7Sn2", "space_group": "R-3m", "property": "Bader charges", "method": {"name": "r²SCAN, with Bader's analysis of the density", "program": "our DFT code", "known_error": "In our tests on over 100 crystals, our DFT code's and VASP's mean charges of an element differed by 0.01 e in the median, and by about 0.3 e at most, in perchlorates, where our DFT code's match a calculation with all the electrons."}, "notes": ["A Bader charge is not an oxidation state: in a salt it's usually smaller, and in an alloy it also counts how the atoms share the space.", "Our own script averages the atoms' charges, and gives any maximum of the density on a bond between two like atoms of a non-metal or metalloid to those atoms.", "Electrons between the atoms, as in an electride, count as an atom's unless the density has a maximum there.", "The values leave out spin–orbit coupling."], "structure": {"cell": {"a": 5.36, "c": 23.872}, "sites": [["Ca", "3a", 0, 0, 0], ["Ca", "6c", 0, 0, 0.1415], ["Ni", "3b", 0, 0, 0.5], ["Ni", "18h", 0.1582, 0.8418, 0.4186], ["Sn", "6c", 0, 0, 0.3295]], "relaxed_in": "r²SCAN", "starting_structure": "a calculated one from the Alexandria database"}, "values": {"mean_charges_e": {"Ca": 1.31, "Ni": -0.56, "Sn": 0.0}, "mean_basin_volumes_Å3": {"Ca": 13.4, "Ni": 17.0, "Sn": 19.5}}, "ground_state": {"method": "r²SCAN", "program": "our DFT code", "energy_above_hull_meV_per_atom": 154, "magnetic_order": "none"}, "run_times": {"this_property": ["Our DFT code, r²SCAN single point with Bader charges (12 atoms, 500 k-points): 72 s on 4 vCPUs (Intel Xeon)."]}}